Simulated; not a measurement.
{"formula": "RhS2", "space_group": "Pnma", "property": "spin–orbit splittings at the band edges", "method": {"name": "r²SCAN with spin–orbit coupling", "program": "dft", "known_error": "In our tests on 11 semiconductors with no atom heavier than tellurium, r²SCAN's split-off energies were typically 5% under the measured ones (in Carrier and Wei, arXiv:cond-mat/0403409), while its gaps are usually too narrow, and its spin splittings have had only one test against measurement (Sakano et al., arXiv:1205.3005)."}, "notes": ["The bands, and so the gap, were made self-consistent with spin–orbit coupling, with no atom moved.", "The crystal has an inversion, which with time reversal keeps every level twofold, so no band's spins are split.", "Coordinates of k are in the reciprocal axes of the conventional cell."], "caution": "The crystal's structure or ground state is in some doubt; see the notes after the results.", "values": {"r²SCAN_gap_without_the_coupling_eV": 0.41, "r²SCAN_gap_with_the_coupling_eV": 0.4, "valence_top_at": "near k = (0, 0.14, 0.08)", "conduction_bottom_at": "near k = (0, 0.42, 0.42)", "valence_spin_splitting_meV": 0, "valence_spin_splitting_coefficient_α_eV_Å": 0, "conduction_spin_splitting_meV": 0, "conduction_spin_splitting_coefficient_α_eV_Å": 0}, "structure": {"cell": {"a": 19.954, "b": 3.541, "c": 5.671}, "sites": [["Rh", "4c", 0.0761, 0.25, 0.0773], ["Rh", "4c", 0.304, 0.25, 0.0504], ["S", "4c", 0.1227, 0.25, 0.4541], ["S", "4c", 0.2668, 0.25, 0.6665], ["S", "4c", 0.3559, 0.25, 0.4377], ["S", "4c", 0.4927, 0.25, 0.7232]], "relaxed_in": "r²SCAN", "starting_structure": "a guess, made by putting other elements into another crystal's structure, and relaxing or resizing it with learned potentials"}, "ground_state": {"method": "r²SCAN", "program": "dft", "energy_above_hull_meV_per_atom": 0, "magnetic_order": "none"}, "notes_on_the_results": {"notes": ["Without the coupling, neither edge is a threefold level that lies clear of the other bands, so no split-off energy is given.", "The remaining notes are on the crystal's structure and ground state.", "In r²SCAN, a gap as narrow as this crystal's is often half the real one, or less."]}, "run_times": {"this_property": ["r²SCAN+SOC single point with band energies (24 atoms, 36 k-points, with a search for the band edges over many further k-points): 57 s on 16 vCPUs (Intel Xeon)."]}}